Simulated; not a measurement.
{"title": "The residual resistivity of Ru (hcp) with Co on sites of Ru, 12.0 for each 100 of all its sites", "composition, at.%": {"Ru": 88.0, "Co": 12.0}, "the perfect crystal": "Ru (hcp), P6_3/mmc (194)", "series": ["The residual resistivity of Ru (hcp) with Co on sites of Ru", "The residual resistivity of Ru (hcp) with defects, about 12 for each 100 of all the crystal's sites", "The residual resistivity of metals with Co on sites of the host, about 12 for each 100 of all the crystal's sites"], "method": "The Kubo–Greenwood formula, summed by our own script on the levels and velocities of plane-wave PAW DFT in VASP 6.6.1, in PBEsol, r²SCAN and LDA, all on structures that PBEsol relaxed at 400 eV on 2×2×2 k-points. Each method has one self-consistent run on each cell, on 8 other inequivalent k-points, at 400 eV, with a Gaussian smearing of 0.1 eV and the PBE PAW datasets Co and Ru. The moments are collinear and began parallel, but were free to turn over, and no other magnetic order was tried. Each spin's resistivity is fitted alone, and the two are combined in parallel, as if no spin flipped. PBEsol comes first, since r²SCAN tends to overestimate metals' moments. Since weak moments are easily lost, each run's charge first settled without spin, and moments of 0.8 μB on each Co then had 20 steps of plain mixing, before Pulay's. The atoms' relaxation lacked that care, and may have had smaller moments or none. The perfect crystal was run without spin. A periodic cell conducts perfectly by itself, so each one's conductivity, as a mean over directions, was summed with an added scattering rate η of 0.1 to 0.5 eV (a Lorentzian's half width), and fitted to 1/(ρ + aη) + cη. The result is the cells' mean ρ, and the extrapolation is our own. The atoms are at rest, so it leaves out phonons, as well as grain boundaries, surfaces, spin–orbit coupling and localisation beyond the cell.", "structures found by": "Three supercells of different shapes each had 192 Ru sites. In each, 23 random Ru atoms were replaced by Co. Each cell was shaken and relaxed on the learned potential PET-MAD, and PBEsol then relaxed its atoms and its cell. The disorder is frozen in, and wasn't annealed. We didn't calculate whether the crystal would hold so much, or would hold it in this form, so a real film may instead have other defects, clusters or a second phase.", "our tests": "We compared about 680 of our results with about 3 defects for each 100 sites, in PBEsol, with the dilute limit by another method and program, which they needn't match exactly. In hosts with ample carriers, about 530 defects with no spin gave a median of 0.99 times that limit, with four fifths between 0.78 and 1.22 times, and all between 0.3 and 2.5. Another 70 weak scatterers, whose limit is under 5 µΩ·cm, gave 0.8 to 2.3 times, and 34 that were run with spin 0.2 to 1.9. In semimetals and other hosts with few carriers, 46 gave 0.1 to 3.3 times. That leaves out the cases that we call unresolved and ten whose guests lay in another place, and no larger amount was compared. The functionals share these errors, so their spread is no bound on them.", "lab check": "This method narrowly passed its lab check on crystals. r²SCAN (or PBEsol, for three with moments) was off by a factor of 1.32 on average, where our limit for passing is 1.35, against the measured residual resistivities of 21 crystals with 2 to 26% of vacancies or solutes. It gave 0.6 to 1.3 times the measured value, but 3.5 times for one nitride whose perfect crystal is unstable. It put in the right order all ten pairs that differ only in amount, and whose measured values differ by over 20%. None had interstitials or exchanged atoms, and none was of NiAl, TiN, Ru, Mo, Rh or Ir.", "doubts": ["Some of these results are doubtful; see the notes after them."], "results": {"r²SCAN": {"the same from each cell alone, µΩ·cm": [4.4, 4.3, 3.9], "the same from η of 0.2 to 0.6 eV, µΩ·cm": 5.0, "the same for each spin alone, along the starting moments and against them, as a mean over the cells with spin, µΩ·cm": [68, 4.5], "the same for the perfect crystal, which should give zero, µΩ·cm": 0.3, "the perfect crystal's states there": 0.83}, "LDA": {"the residual resistivity, in µΩ·cm": 10.5, "the same from each cell alone, µΩ·cm": [8.6, 11.4, 11.4], "the same from η of 0.2 to 0.6 eV, µΩ·cm": 11.4, "the same for each spin alone, along the starting moments and against them, as a mean over the cells with spin, µΩ·cm": [21, 21], "the same for the perfect crystal, which should give zero, µΩ·cm": 0.3, "the perfect crystal's states there": 0.86}}, "the methods' range, as % of their mean": 75, "the resistivity over the number of defects for each 100 of all the sites, µΩ·cm": {"r²SCAN": 0.35, "LDA": 0.88}, "each element's rough share of the states at the Fermi level within the atoms' spheres, in PBEsol, %": {"Ru": 80, "Co": 20}, "the first cell": {"vectors, Å": [[5.32, -9.218, -8.398], [10.636, 0.001, 8.394], [-5.328, -9.229, 8.405]]}, "notes_on_the_results": {"doubts": ["Its moments began parallel, and its electrons' spins never flip. Unaligned moments or spin–orbit coupling could raise the value, perhaps severalfold, as in r²SCAN one spin conducts 20 times as well as the other. r²SCAN tends to overestimate metals' moments.", "The methods differ by over 30%."]}, "run_times": ["relaxations with the learned potential PET-MAD, and not DFT, 4 runs (192 atoms): 26 to 36 s each on 4 vCPUs (AMD EPYC, Intel Xeon).", "PBEsol test for moments, in VASP, 3 runs (192 atoms): 2,760 to 3,194 s each on 32 vCPUs (AMD EPYC, Intel Xeon).", "PBEsol relaxation, in VASP, 4 runs (192 atoms): 1,174 to 5,055 s each on 32 vCPUs (AMD EPYC, Intel Xeon).", "r²SCAN single point with optical matrix elements, in VASP, 6 runs (192 atoms): 1,785 to 29,903 s each on 32 vCPUs (AMD EPYC, Intel Xeon).", "PBEsol single point with optical matrix elements, in VASP, 6 runs (192 atoms): 1,512 to 9,157 s each on 32 vCPUs (AMD EPYC, Intel Xeon).", "LDA single point with optical matrix elements, in VASP, 6 runs (192 atoms): 1,938 to 10,926 s each on 32 vCPUs (AMD EPYC, Intel Xeon)."]}